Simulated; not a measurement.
{"formula": "Ba3Ti2O7", "space_group": "I4/mmm", "property": "band gap", "method": {"name": "HSE06, without phonons or spin–orbit coupling, but for the values that name the coupling", "program": "dft", "known_error": "In our tests on 25 oxides of early transition metals to which it gave 2 to 4 eV, HSE06 missed the measured gap, mostly an edge of absorption, by 0.4 eV on average, and was usually too wide."}, "notes": ["Coordinates of k are in the reciprocal axes of the conventional cell."], "structure": {"cell": {"a": 4.005, "c": 21.341}, "sites": [["Ba", "2a", 0, 0, 0], ["Ba", "4e", 0, 0, 0.1833], ["Ti", "4e", 0, 0, 0.405], ["O", "2b", 0, 0, 0.5], ["O", "4e", 0, 0, 0.3142], ["O", "8g", 0, 0.5, 0.0945]], "relaxed_in": "r²SCAN", "starting_structure": "a calculated one from the Alexandria database"}, "values": {"band_gap_eV": 3.39, "gap_type": "indirect, but nearly direct", "valence_top_at": "zone-boundary point k = (0.5, 0, 0.5)", "conduction_bottom_at": "Γ", "least_direct_gap_eV": 3.42, "least_direct_gap_at": "zone-boundary point k = (0, 0, 1)", "band_gap_with_spin_orbit_eV": 3.39}, "ground_state": {"method": "r²SCAN", "program": "dft", "energy_above_hull_meV_per_atom": 7, "band_gap_eV": 2.31, "magnetic_order": "none"}, "notes_on_the_results": {"notes": ["Spin–orbit coupling doesn't change the gap in r²SCAN on this structure, and so is taken not to change HSE06's."]}, "run_times": {"this_property": ["HSE06 single point with band energies (12 atoms, 64 k-points, bands at 2 k-points): 14 min on 16 vCPUs (Intel Xeon).", "r²SCAN+SOC single point with band energies (12 atoms, 64 k-points, with a search for the band edges): 75 s on 16 vCPUs (Intel Xeon).", "Together these used 4.1 vCPU-hours.", "Of these, the runs added for a study of the band edges with spin–orbit coupling used 20 vCPU-minutes."]}}